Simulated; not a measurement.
{"formula": "ScRu5Ga6", "space_group": "Immm", "property": "Bader charges", "method": {"name": "r²SCAN, with Bader's analysis of the density", "program": "our DFT code", "known_error": "In our tests on over 100 crystals, our DFT code's and VASP's mean charges of an element differed by 0.01 e in the median, and by about 0.3 e at most, in perchlorates, where our DFT code's match a calculation with all the electrons."}, "notes": ["Sites are numbered by element in the order of the structure's list, and are given only where an element's atoms differ by 0.05 e or more.", "A Bader charge is not an oxidation state: in a salt it's usually smaller, and in an alloy it also counts how the atoms share the space.", "Our own script averages the atoms' charges, and gives any maximum of the density on a bond between two like atoms of a non-metal or metalloid to those atoms.", "Electrons between the atoms, as in an electride, count as an atom's unless the density has a maximum there."], "structure": {"cell": {"a": 4.294, "b": 6.149, "c": 12.845}, "sites": [["Sc", "2a", 0, 0, 0], ["Ru", "2d", 0.5, 0, 0.5], ["Ru", "4i", 0, 0, 0.3315], ["Ru", "4j", 0.5, 0, 0.1507], ["Ga", "4h", 0, 0.2196, 0.5], ["Ga", "8l", 0, 0.2664, 0.1773]], "relaxed_in": "r²SCAN", "starting_structure": "a calculated one from the Alexandria database"}, "values": {"mean_charges_e": {"Sc": 1.48, "Ru": -0.72, "Ga": 0.35}, "charges_of_unlike_sites_e": {"Ru1": -0.8, "Ru2": -0.6, "Ru3": -0.79, "Ga1": 0.27, "Ga2": 0.39}, "mean_basin_volumes_Å3": {"Sc": 10.1, "Ru": 17.4, "Ga": 12.1}}, "ground_state": {"method": "r²SCAN", "program": "our DFT code", "energy_above_hull_meV_per_atom": 48, "magnetic_order": "none"}, "run_times": {"this_property": ["Our DFT code, r²SCAN single point with Bader charges (12 atoms, 540 k-points): 16 s on 16 vCPUs (AMD EPYC)."]}}